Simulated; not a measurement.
{"formula": "CaY2ScS4", "space_group": "P2/m", "property": "electric field gradients and quadrupole couplings", "method": {"name": "r²SCAN", "program": "dft", "known_error": "In our tests on 74 crystals, 83 quadrupole couplings of various elements lay typically 10% from the measured ones, and within 25% four times in five, though small ones can be far off."}, "notes": ["The gradients are for atoms at rest. Vzz is the tensor's principal value of largest size. A coupling is the size of eQVzz/h, for the isotope's tabulated quadrupole moment Q (Stone, IAEA, INDC(NDS)-0833, 2021). A site's number counts its element's sites in the structure's order."], "caution": "Some of these results are doubtful; see the notes after them.", "structure": {"cell": {"a": 6.706, "b": 3.868, "c": 6.717, "beta": 109.3}, "sites": [["Ca", "1a", 0, 0, 0], ["Y", "1e", 0.5, 0.5, 0], ["Y", "1g", 0.5, 0, 0.5], ["Sc", "1f", 0, 0.5, 0.5], ["S", "2m", 0.2404, 0, 0.7399], ["S", "2n", 0.2463, 0.5, 0.2564]], "relaxed_in": "r²SCAN", "starting_structure": "a calculated one from the Alexandria database"}, "values": {"sites": {"Ca": {"Vzz_1e21_V_per_m2": -0.23, "asymmetry": 0.27, "isotope": "43Ca", "quadrupole_coupling_size_MHz": 0.226, "highest_NQR_line_MHz": 0.048}, "Y1": {"Vzz_1e21_V_per_m2": 0.2, "asymmetry": 0.35}, "Y2": {"Vzz_1e21_V_per_m2": -0.47, "asymmetry": 0.39}, "Sc": {"Vzz_1e21_V_per_m2": 0.16, "asymmetry": 0.94, "Vzz_axis": "at 54° to its shortest bond (to S)", "isotope": "45Sc", "quadrupole_coupling_size_MHz": 0.828, "highest_NQR_line_MHz": 0.16}, "S1": {"Vzz_1e21_V_per_m2": -1.84, "asymmetry": 0.01, "isotope": "33S", "quadrupole_coupling_size_MHz": 3.09, "highest_NQR_line_MHz": 1.54}, "S2": {"Vzz_1e21_V_per_m2": 1.79, "asymmetry": 0.01, "isotope": "33S", "quadrupole_coupling_size_MHz": 3.0, "highest_NQR_line_MHz": 1.5}}}, "ground_state": {"method": "r²SCAN", "program": "dft", "energy_above_hull_meV_per_atom": 41, "magnetic_order": "none"}, "notes_on_the_results": {"notes": ["At Ca, Y1, Y2, S1 and S2, a coarser mesh of k-points may change the gradient by up to a quarter, or by 0.04 × 10²¹ V/m² where it is small.", "Where the asymmetry is near 1, Vzz's sign and axis say little."]}, "run_times": {"this_property": ["r²SCAN single point with electric field gradients, 2 runs (8 atoms): 12 s (1,056 k-points) and 13 s (2,448 k-points) on 16 vCPUs (AMD EPYC)."]}}